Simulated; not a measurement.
{"formula": "ZnGa2Se4", "space_group": "I-4", "property": "the gap and the moments in a hybrid functional", "method": {"name": "a hybrid functional, starting from the crystal as relaxed in r²SCAN", "program": "dft", "settings": {"hybrid": "r2SCAN0"}, "run_in": "r²SCAN0", "as_run": ["The DFT code calculated the crystal as relaxed in r²SCAN, with no atom moved, in r²SCAN0, which has 25% exact exchange at every range, with the rest of exchange and correlation from r²SCAN."], "in_general": "Bands and any moments are made self-consistent in the hybrid from the ground state's magnetic order, with atoms held and without spin–orbit coupling. The less a crystal screens, the more exact exchange it needs. In our tests against 125 nonmagnetic solids' measured gaps, HSE06 was mostly nearer where PBE0 gave under 5 eV, which averaged 0.5 too wide. PBE0 was nearer above. Beyond 6.5 eV both fell short. The DFT code gives the levels and the moments, and our own scripts find the band edges among them."}, "notes": ["The DFT code calculated the crystal as relaxed in r²SCAN, with no atom moved, in r²SCAN0, which has 25% exact exchange at every range, with the rest of exchange and correlation from r²SCAN."], "structure": {"cell": {"a": 5.569, "c": 10.929}, "sites": [["Zn", "2a", 0, 0, 0], ["Ga", "2b", 0, 0, 0.5], ["Ga", "2c", 0, 0.5, 0.25], ["Se", "8g", 0.2362, 0.257, 0.6322]], "relaxed_in": "r²SCAN", "starting_structure": "a calculated one from the Materials Project"}, "values": {"band_gap_by_r²SCAN0_in_eV": 3.46}, "notes_on_the_results": {"notes": ["Band gap (r²SCAN0): 3.46 eV, direct, at Γ. r²SCAN's own gap is 2.04 eV, and direct."]}, "run_times": {"this_calculation": ["r²SCAN0 single point with band energies (7 atoms, 4×4×4 k-mesh, bands at 2 k-points): 20 s on 16 vCPUs (AMD EPYC)."]}}